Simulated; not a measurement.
{"formula": "La2ZnPtO6", "space_group": "P2_1/c", "property": "effective masses", "method": {"name": "r²SCAN without spin–orbit coupling or phonons, as the bare bands' conductivity masses, averaged over each edge's carriers at 300 K", "program": "The DFT code and BoltzTraP2 26.3.1", "known_error": "We have no test on the edges of a gap that may lie between d levels, whose masses depend strongly on the functional."}, "notes": ["A carrier's mass is the harmonic mean over directions.", "The distance to the next band is the least at one k-point, among the states within 0.1 eV of the edge.", "Spin–orbit coupling on its heavy atoms can change the masses markedly.", "Coordinates of k are in the reciprocal axes of the conventional cell.", "The remaining notes are on the crystal's structure and ground state.", "The gap of an oxide of Zn, Cd, In or tetravalent Sn in r²SCAN is often half the real one."], "caution": "Some of these results are doubtful; see the notes after them.", "values": {"electron_mass_mₑ": 1.2, "electron_masses_by_direction_mₑ": {"along b": 1.1, "at 7° from the normal to the ab plane": 1.2, "at 7° from a": 1.4}, "electron_density_of_states_mass_mₑ": 2.1, "effective_density_of_conduction_states_at_300_K_per_cm3": 7.4e+19, "conduction_bottom_at": "Γ", "distance_to_the_next_conduction_band_eV": 0.0, "hole_mass_mₑ": 2.2, "hole_masses_by_direction_mₑ": {"along b": 2.0, "at 15° from a": 2.1, "at 15° from the normal to the ab plane": 2.6}, "hole_density_of_states_mass_mₑ": 3.5, "effective_density_of_valence_states_at_300_K_per_cm3": 1.6e+20, "valence_top_at": "zone-boundary point k = (0.5, 0.5, −0.5)", "distance_to_the_next_valence_band_eV": 0.0}, "structure": {"cell": {"a": 5.591, "b": 5.7, "c": 9.703, "beta": 125.19}, "sites": [["La", "4e", 0.2607, 0.0494, 0.7495], ["Zn", "2a", 0, 0, 0], ["Pt", "2d", 0.5, 0, 0.5], ["O", "4e", 0.1648, 0.0213, 0.2525], ["O", "4e", 0.2553, 0.7037, 0.0464], ["O", "4e", 0.3462, 0.2106, 0.0475]], "relaxed_in": "r²SCAN", "starting_structure": "a calculated one from the Open Quantum Materials Database"}, "ground_state": {"method": "r²SCAN", "program": "dft", "energy_above_hull_meV_per_atom": 0, "magnetic_order": "none"}, "notes_on_the_results": {"notes": ["Two bands meet at the valence top.", "HSE06 puts the conduction bottom at zone-boundary point k = (0.5, 0.5, −0.5), so the electrons' masses may differ from these."]}, "run_times": {"this_property": ["r²SCAN single point with band energies, 5 runs (20 atoms, 36 k-points): from 7 s (bands at 67 k-points) to 22 s (bands at 320 k-points) on 16 vCPUs (AMD EPYC), summing to 85 s.", "BoltzTraP2, band interpolation and Boltzmann transport (20 atoms, 7 bands, 579 irreducible k-points): 7 s on 4 vCPUs (Intel Xeon).", "Together these used 23 vCPU-minutes."]}}